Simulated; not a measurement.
{"formula": "Sr2ZnReO6", "space_group": "P2_1/c", "property": "band gap", "method": {"name": "HSE06, without phonons or spin–orbit coupling", "program": "dft", "known_error": "In our one test on a magnet of a 4d or 5d metal HSE06's gap was about 2 eV wider than the measured one, and in 44 magnetic insulators of 3d metals it missed by 0.7 eV on average."}, "notes": ["The least direct gap is taken within one spin.", "HSE06's band edges were sought on its k-mesh, at points where the ground state's bands lie at or near their edges, and where its own levels pointed to a narrower gap. So a place that symmetry doesn't fix is usually taken from those bands, and is only rough.", "Spin–orbit coupling, which is left out, may change this gap.", "An atomic sphere holds only a third to three quarters of a 4d or 5d ion's spin.", "Coordinates of k are in the reciprocal axes of the conventional cell.", "The remaining notes are on the crystal's structure and ground state.", "The magnetic orders were compared without spin–orbit coupling, which is strong on Re, and can change which is lowest.", "r²SCAN can choose the wrong magnetic order, or give one to a crystal that really has none."], "caution": "Some of these results are doubtful; see the notes after them.", "values": {"band_gap_eV": 1.16, "gap_type": "indirect, but nearly direct", "valence_top_at": "near k = (0.03, 0.02, 0.23)", "conduction_bottom_at": "Γ", "least_direct_gap_eV": 1.19, "least_direct_gap_at": "Γ", "band_gap_with_spin_orbit_eV": null, "sizes_of_the_largest_moments_within_atomic_spheres_μB": {"Re": 0.43}}, "structure": {"cell": {"a": 5.585, "b": 5.575, "c": 9.768, "beta": 125.26}, "sites": [["Sr", "4e", 0.2501, 0.019, 0.7513], ["Zn", "2a", 0, 0, 0], ["Re", "2d", 0.5, 0, 0.5], ["O", "4e", 0.2163, 0.2078, 0.4784], ["O", "4e", 0.2597, 0.7285, 0.4735], ["O", "4e", 0.3065, 0.0063, 0.2593]], "relaxed_in": "r²SCAN", "starting_structure": "a calculated one from the Materials Project"}, "ground_state": {"method": "r²SCAN", "program": "dft", "energy_above_hull_meV_per_atom": 17, "band_gap_eV": 0.06, "band_gap_with_spin_orbit_eV": 0.07, "magnetic_order": "ferromagnetic"}, "notes_on_the_results": {"notes": ["At their nearest, the two edges' k-points lie 0.21 Å⁻¹ apart.", "Both edges belong to the majority spin.", "HSE06 can hold up moments and open a false gap in a compound of a 4d or 5d metal that is really a metal, as many ruthenates and molybdates are.", "HSE06 with spin–orbit coupling isn't set up here for magnets. The change that the coupling makes in r²SCAN would leave a gap of 1.17 eV, but what it does to this partly filled shell there needn't hold in HSE06."]}, "run_times": {"this_property": ["HSE06 single point with band energies, 2 runs (20 atoms, 36 k-points, spin-polarised): 76 s (bands at 5 k-points) and 77 s (bands at 10 k-points) on 16 vCPUs (AMD EPYC)."]}}